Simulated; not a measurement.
{"formula": "BiSbTeSe2", "space_group": "R3m", "property": "permittivity and refractive index", "units": {}, "notes": ["The starting structure is a calculated one, made by putting other elements into a structure from the Materials Project or the Crystallography Open Database and relaxing it with the learned potential PET-OMat, with 5 atoms in the primitive cell.", "The real crystal has Bi and Sb mixed on one site, and Te and Se on another. This is an ordered model of it, with one element in each plane.", "A method without structure_from relaxed the crystal itself. Its time sums all of its runs on this crystal, with any search of magnetic orders. A method with structure_from starts from that ground state, whose runs its time leaves out, and so does one with relaxed_again_from, which then relaxes the crystal by its own method. Runs on elements and free atoms, which many crystals share, are mostly left out too. Machines differ, so like runs' times can differ severalfold. K-points are counted before symmetry."], "caution": "Some of these results are doubtful; see the notes after them.", "calculated": {"the local density approximation": [{"method": "LDA", "program": "dft", "structure_from": "LDA", "calculation": "the dielectric response", "qualified_as": {"refractive index": "of the electrons alone, at long wavelengths", "birefringence": "of the electrons alone, at long wavelengths; in size"}, "caution": "Some of these results are doubtful; see the notes after them.", "values": {"static permittivity": 90.1, "electronic permittivity": 37.0, "refractive index": 6.08, "birefringence": 0.936}, "details": {"static permittivity": "a mean over directions, with 115 along a and 40 along c of the calculated R3m cell", "electronic permittivity": "a mean over directions, with 40.7 along a and 29.6 along c of the calculated R3m cell", "refractive index": "a mean over directions, with 6.38 along a and 5.44 along c of the calculated R3m cell"}, "vCPU_hours": 1.5, "longest_run": "LDA DFPT Γ-point phonons, permittivity and Born charges with their ground state (5 atoms, 338 k-points, 3,136-point k-mesh for the density and further k-points of its own for the field's response): 5.7 min on 16 vCPUs (Intel Xeon)", "notes_on_the_results": {"notes": ["In LDA, whose gaps are usually too narrow, the least direct gap is only 0.31 eV, and spin–orbit coupling is left out, so the index and the figures that follow from it may be far off."]}}], "GGAs": [{"method": "BLYP", "program": "dft", "structure_from": "BLYP", "calculation": "the dielectric response", "qualified_as": {"refractive index": "of the electrons alone, at long wavelengths", "birefringence": "of the electrons alone, at long wavelengths; in size"}, "caution": "Some of these results are doubtful; see the notes after them.", "values": {"static permittivity": 84.8, "electronic permittivity": 11.1, "refractive index": 3.33, "birefringence": 2.31}, "details": {"static permittivity": "a mean over directions, with 126 along a and 2.67 along c of the calculated R3m cell", "electronic permittivity": "a mean over directions, with 15.3 along a and 2.57 along c of the calculated R3m cell", "refractive index": "a mean over directions, with 3.91 along a and 1.6 along c of the calculated R3m cell"}, "vCPU_hours": 0.6, "longest_run": "BLYP DFPT Γ-point phonons, permittivity and Born charges with their ground state (5 atoms, 98 k-points, 784-point k-mesh for the density and further k-points of its own for the field's response, cell with vacuum): 3.5 min on 4 vCPUs (AMD EPYC)", "notes_on_the_results": {"notes": ["In BLYP, whose gaps are usually too narrow, the least direct gap is only 1.15 eV, and spin–orbit coupling is left out, so the index and the figures that follow from it may be far off."]}}, {"method": "PBE", "program": "dft", "structure_from": "PBE", "calculation": "the dielectric response", "qualified_as": {"refractive index": "of the electrons alone, at long wavelengths", "birefringence": "of the electrons alone, at long wavelengths; in size"}, "caution": "Some of these results are doubtful; see the notes after them.", "values": {"static permittivity": 65.3, "electronic permittivity": 19.7, "refractive index": 4.44, "birefringence": 1.58}, "details": {"static permittivity": "a mean over directions, with 91.5 along a and 12.9 along c of the calculated R3m cell", "electronic permittivity": "a mean over directions, with 24 along a and 11 along c of the calculated R3m cell", "refractive index": "a mean over directions, with 4.9 along a and 3.32 along c of the calculated R3m cell"}, "vCPU_hours": 5.5, "longest_run": "PBE DFPT Γ-point phonons, permittivity and Born charges with their ground state (5 atoms, 338 k-points, 2,704-point k-mesh for the field's response in a reduced basis): 21 min on 16 vCPUs (Intel Xeon)", "notes_on_the_results": {"notes": ["In PBE, whose gaps are usually too narrow, the least direct gap is only 0.65 eV, and spin–orbit coupling is left out, so the index and the figures that follow from it may be far off."]}}, {"method": "PBEsol", "program": "dft", "structure_from": "PBEsol", "calculation": "the dielectric response", "qualified_as": {"refractive index": "of the electrons alone, at long wavelengths", "birefringence": "of the electrons alone, at long wavelengths; in size"}, "caution": "Some of these results are doubtful; see the notes after them.", "values": {"static permittivity": 79.4, "electronic permittivity": 31.2, "refractive index": 5.59, "birefringence": 0.984}, "details": {"static permittivity": "a mean over directions, with 103 along a and 31.7 along c of the calculated R3m cell", "electronic permittivity": "a mean over directions, with 34.8 along a and 24.1 along c of the calculated R3m cell", "refractive index": "a mean over directions, with 5.9 along a and 4.91 along c of the calculated R3m cell"}, "vCPU_hours": 0.58, "longest_run": "PBEsol DFPT Γ-point phonons, permittivity and Born charges with their ground state (5 atoms, 338 k-points, 3,136-point k-mesh for the density and further k-points of its own for the field's response): 2.2 min on 16 vCPUs (AMD EPYC)", "notes_on_the_results": {"notes": ["In PBEsol, whose gaps are usually too narrow, the least direct gap is only 0.37 eV, and spin–orbit coupling is left out, so the index and the figures that follow from it may be far off."]}}, {"method": "PBEsol", "program": "dft", "structure_from": "r²SCAN+rVV10", "calculation": "the electrons' response", "qualified_as": {"electronic permittivity": "on the structure from r²SCAN+rVV10", "refractive index": "on the structure from r²SCAN+rVV10, of the electrons alone, at long wavelengths", "birefringence": "on the structure from r²SCAN+rVV10, of the electrons alone, at long wavelengths; in size"}, "values": {"electronic permittivity": 25.6, "refractive index": 5.06, "birefringence": 1.19}, "details": {"electronic permittivity": "a mean over directions, with 29.4 along a and 17.9 along c of the calculated R3m cell", "refractive index": "a mean over directions, with 5.42 along a and 4.24 along c of the calculated R3m cell"}, "vCPU_hours": 0.33, "longest_run": "PBEsol DFPT permittivity and Born charges with their ground state (5 atoms, 338 k-points, 1,352-point k-mesh for the density and further k-points of its own for the field's response): 71 s on 16 vCPUs (AMD EPYC)"}, {"method": "revPBE", "program": "dft", "structure_from": "revPBE", "calculation": "the dielectric response", "qualified_as": {"refractive index": "of the electrons alone, at long wavelengths", "birefringence": "of the electrons alone, at long wavelengths; in size"}, "caution": "Some of these results are doubtful; see the notes after them.", "values": {"static permittivity": 54.4, "electronic permittivity": 13.0, "refractive index": 3.6, "birefringence": 2.33}, "details": {"static permittivity": "a mean over directions, with 79.7 along a and 3.71 along c of the calculated R3m cell", "electronic permittivity": "a mean over directions, with 17.7 along a and 3.52 along c of the calculated R3m cell", "refractive index": "a mean over directions, with 4.21 along a and 1.88 along c of the calculated R3m cell"}, "vCPU_hours": 0.26, "longest_run": "revPBE DFPT Γ-point phonons, permittivity and Born charges with their ground state (5 atoms, 128 k-points, 1,372-point k-mesh for the density and further k-points of its own for the field's response): 3.9 min on 4 vCPUs (AMD EPYC)", "notes_on_the_results": {"notes": ["In revPBE, whose gaps are usually too narrow, the least direct gap is only 1.17 eV, and spin–orbit coupling is left out, so the index and the figures that follow from it may be far off."]}}, {"method": "RPBE", "program": "dft", "structure_from": "RPBE", "calculation": "the dielectric response", "qualified_as": {"refractive index": "of the electrons alone, at long wavelengths", "birefringence": "of the electrons alone, at long wavelengths; in size"}, "caution": "Some of these results are doubtful; see the notes after them.", "values": {"static permittivity": 61.4, "electronic permittivity": 13.7, "refractive index": 3.7, "birefringence": 2.26}, "details": {"static permittivity": "a mean over directions, with 89.9 along a and 4.43 along c of the calculated R3m cell", "electronic permittivity": "a mean over directions, with 18.5 along a and 4.14 along c of the calculated R3m cell", "refractive index": "a mean over directions, with 4.3 along a and 2.03 along c of the calculated R3m cell"}, "vCPU_hours": 0.3, "longest_run": "RPBE DFPT Γ-point phonons, permittivity and Born charges with their ground state (5 atoms, 128 k-points, 1,372-point k-mesh for the density and further k-points of its own for the field's response): 4.5 min on 4 vCPUs (AMD EPYC)", "notes_on_the_results": {"notes": ["In RPBE, whose gaps are usually too narrow, the least direct gap is only 1.12 eV, and spin–orbit coupling is left out, so the index and the figures that follow from it may be far off."]}}], "GGAs with dispersion forces": [{"method": "PBE+D3", "program": "dft", "structure_from": "PBE+D3", "calculation": "the dielectric response", "qualified_as": {"refractive index": "of the electrons alone, at long wavelengths", "birefringence": "of the electrons alone, at long wavelengths; in size"}, "caution": "Some of these results are doubtful; see the notes after them.", "values": {"static permittivity": 81.5, "electronic permittivity": 31.3, "refractive index": 5.59, "birefringence": 0.889}, "details": {"static permittivity": "a mean over directions, with 106 along a and 33.4 along c of the calculated R3m cell", "electronic permittivity": "a mean over directions, with 34.5 along a and 24.8 along c of the calculated R3m cell", "refractive index": "a mean over directions, with 5.87 along a and 4.98 along c of the calculated R3m cell"}, "vCPU_hours": 14, "longest_run": "PBE+D3 DFPT permittivity and Born charges with their ground state (5 atoms, 1,058 k-points, 9,216-point k-mesh for the field's response in a reduced basis): 15 min on 32 vCPUs (AMD EPYC)", "notes_on_the_results": {"notes": ["In PBE+D3, whose gaps are usually too narrow, the least direct gap is only 0.34 eV, and spin–orbit coupling is left out, so the index and the figures that follow from it may be far off."]}}, {"method": "revPBE+D3", "program": "dft", "structure_from": "revPBE+D3", "calculation": "the dielectric response", "qualified_as": {"refractive index": "of the electrons alone, at long wavelengths", "birefringence": "of the electrons alone, at long wavelengths; in size"}, "caution": "Some of these results are doubtful; see the notes after them.", "values": {"static permittivity": 82.0, "electronic permittivity": 33.8, "refractive index": 5.82, "birefringence": 0.783}, "details": {"static permittivity": "a mean over directions, with 104 along a and 38.5 along c of the calculated R3m cell", "electronic permittivity": "a mean over directions, with 36.8 along a and 27.9 along c of the calculated R3m cell", "refractive index": "a mean over directions, with 6.07 along a and 5.28 along c of the calculated R3m cell"}, "vCPU_hours": 0.44, "longest_run": "revPBE+D3 DFPT Γ-point phonons, permittivity and Born charges with their ground state (5 atoms, 338 k-points, 3,136-point k-mesh for the density and further k-points of its own for the field's response): 1.7 min on 16 vCPUs (AMD EPYC)", "notes_on_the_results": {"notes": ["In revPBE+D3, whose gaps are usually too narrow, the least direct gap is only 0.31 eV, and spin–orbit coupling is left out, so the index and the figures that follow from it may be far off."]}}], "meta-GGAs": [{"method": "r²SCAN", "program": "dft", "structure_from": "r²SCAN+rVV10", "calculation": "the dielectric response", "qualified_as": {"refractive index": "of the electrons alone, at long wavelengths", "birefringence": "of the electrons alone, at long wavelengths; in size"}, "caution": "Some of these results are doubtful; see the notes after them.", "values": {"electronic permittivity": 21.1, "refractive index": 4.59, "birefringence": 1.13}, "details": {"electronic permittivity": "a mean over directions, with 24.4 along a and 14.5 along c of the calculated R3m cell", "refractive index": "a mean over directions, with 4.94 along a and 3.81 along c of the calculated R3m cell"}, "vCPU_hours": 0.66, "longest_run": "r²SCAN DFPT permittivity and Born charges with their ground state (5 atoms, 338 k-points, 1,352-point k-mesh for the density and further k-points of its own for the field's response): 99 s on 16 vCPUs (Intel Xeon)", "time_is_shared_with": ["r²SCAN+rVV10"], "notes_on_the_results": {"notes": ["In r²SCAN, whose gaps are usually too narrow, the least direct gap is only 0.58 eV, and spin–orbit coupling is left out, so the index and the figures that follow from it may be far off."]}}, {"method": "r²SCAN", "program": "dft", "structure_from": "r²SCAN", "calculation": "the dielectric response", "qualified_as": {"refractive index": "of the electrons alone, at long wavelengths", "birefringence": "of the electrons alone, at long wavelengths; in size"}, "caution": "Some of these results are doubtful; see the notes after them.", "values": {"static permittivity": 76.8, "electronic permittivity": 18.4, "refractive index": 4.29, "birefringence": 1.37}, "details": {"static permittivity": "a mean over directions, with 108 along a and 13.6 along c of the calculated R3m cell", "electronic permittivity": "a mean over directions, with 22.1 along a and 11.1 along c of the calculated R3m cell", "refractive index": "a mean over directions, with 4.7 along a and 3.32 along c of the calculated R3m cell"}, "vCPU_hours": 0.59, "longest_run": "r²SCAN DFPT Γ-point phonons, permittivity and Born charges with their ground state (5 atoms, 338 k-points, 1,352-point k-mesh for the density and further k-points of its own for the field's response): 2.2 min on 16 vCPUs (AMD EPYC)", "notes_on_the_results": {"notes": ["In r²SCAN, whose gaps are usually too narrow, the least direct gap is only 0.75 eV, and spin–orbit coupling is left out, so the index and the figures that follow from it may be far off."]}}, {"method": "r²SCAN", "program": "dft", "structure_from": "r²SCAN+D4", "calculation": "the dielectric response", "qualified_as": {"refractive index": "of the electrons alone, at long wavelengths", "birefringence": "of the electrons alone, at long wavelengths; in size"}, "caution": "Some of these results are doubtful; see the notes after them.", "values": {"electronic permittivity": 20.3, "refractive index": 4.5, "birefringence": 1.19}, "details": {"electronic permittivity": "a mean over directions, with 23.7 along a and 13.5 along c of the calculated R3m cell", "refractive index": "a mean over directions, with 4.87 along a and 3.67 along c of the calculated R3m cell"}, "vCPU_hours": 0.82, "longest_run": "r²SCAN+D4 finite-difference Γ-point phonons with their ground state (5 atoms, 338 k-points): 2.0 min on 16 vCPUs (Intel Xeon)", "time_is_shared_with": ["r²SCAN+D4"], "notes_on_the_results": {"notes": ["In r²SCAN, whose gaps are usually too narrow, the least direct gap is only 0.64 eV, and spin–orbit coupling is left out, so the index and the figures that follow from it may be far off."]}}, {"method": "r²SCAN+D3", "program": "dft", "structure_from": "r²SCAN+D3", "calculation": "the dielectric response", "qualified_as": {"refractive index": "of the electrons alone, at long wavelengths", "birefringence": "of the electrons alone, at long wavelengths; in size"}, "caution": "Some of these results are doubtful; see the notes after them.", "values": {"static permittivity": 77.0, "electronic permittivity": 21.0, "refractive index": 4.58, "birefringence": 1.14}, "details": {"static permittivity": "a mean over directions, with 106 along a and 18.7 along c of the calculated R3m cell", "electronic permittivity": "a mean over directions, with 24.3 along a and 14.4 along c of the calculated R3m cell", "refractive index": "a mean over directions, with 4.93 along a and 3.8 along c of the calculated R3m cell"}, "vCPU_hours": 0.45, "longest_run": "r²SCAN+D3 DFPT Γ-point phonons, permittivity and Born charges with their ground state (5 atoms, 338 k-points, 1,728-point k-mesh for the density and further k-points of its own for the field's response): 1.7 min on 16 vCPUs (AMD EPYC)", "notes_on_the_results": {"notes": ["In r²SCAN+D3, whose gaps are usually too narrow, the least direct gap is only 0.60 eV, and spin–orbit coupling is left out, so the index and the figures that follow from it may be far off."]}}, {"method": "r²SCAN+D4", "program": "dft", "structure_from": "r²SCAN+D4", "calculation": "the dielectric response", "caution": "Some of these results are doubtful; see the notes after them.", "values": {"static permittivity": 76.9}, "details": {"static permittivity": "a mean over directions, with 107 along a and 17.3 along c of the calculated R3m cell"}, "vCPU_hours": 0.82, "longest_run": "r²SCAN+D4 finite-difference Γ-point phonons with their ground state (5 atoms, 338 k-points): 2.0 min on 16 vCPUs (Intel Xeon)", "time_is_shared_with": ["r²SCAN"], "notes_on_the_results": {"notes": ["In r²SCAN, whose gaps are usually too narrow, the least direct gap is only 0.64 eV, and spin–orbit coupling is left out, so the index and the figures that follow from it may be far off."]}}, {"method": "r²SCAN+rVV10", "program": "dft", "structure_from": "r²SCAN+rVV10", "calculation": "the dielectric response", "caution": "Some of these results are doubtful; see the notes after them.", "values": {"static permittivity": 76.5}, "details": {"static permittivity": "a mean over directions, with 105 along a and 18.9 along c of the calculated R3m cell"}, "vCPU_hours": 0.66, "longest_run": "r²SCAN DFPT permittivity and Born charges with their ground state (5 atoms, 338 k-points, 1,352-point k-mesh for the density and further k-points of its own for the field's response): 99 s on 16 vCPUs (Intel Xeon)", "time_is_shared_with": ["r²SCAN"], "notes_on_the_results": {"notes": ["In r²SCAN, whose gaps are usually too narrow, the least direct gap is only 0.58 eV, and spin–orbit coupling is left out, so the index and the figures that follow from it may be far off."]}}, {"method": "r²SCAN+rVV10 with independent particles and r²SCAN+rVV10's gap", "program": "dft", "structure_from": "r²SCAN+rVV10", "calculation": "an absorption spectrum", "qualified_as": {"electronic permittivity": "a mean over directions", "refractive index": "at long wavelengths; a mean over directions", "birefringence": "at long wavelengths; in size"}, "values": {"electronic permittivity": 23.6, "refractive index": 4.85, "birefringence": 0.396}, "vCPU_hours": 1.2, "longest_run": "r²SCAN+rVV10 single point with independent-particle optics (5 atoms, 338 k-points, 27 empty bands): 18 min on 4 vCPUs (AMD EPYC)"}], "hybrid functionals": [{"method": "B3LYP", "program": "dft", "structure_from": "B3LYP", "calculation": "the dielectric response", "qualified_as": {"refractive index": "of the electrons alone, at long wavelengths", "birefringence": "of the electrons alone, at long wavelengths; in size"}, "notes": ["The force constants come from a coarser k-mesh than usual, and are corrected by the change that r²SCAN shows between the two.", "Those differ slightly, which adds to the error of any difference between the runs, and can by itself fail a check."], "caution": "Some of these results are doubtful; see the notes after them.", "values": {"static permittivity": 164, "electronic permittivity": 10.1, "refractive index": 3.17, "birefringence": 2.05}, "details": {"static permittivity": "a mean over directions, with 244 along a and 2.88 along c of the calculated R3m cell", "electronic permittivity": "a mean over directions, with 13.7 along a and 2.73 along c of the calculated R3m cell", "refractive index": "a mean over directions, with 3.71 along a and 1.65 along c of the calculated R3m cell"}, "vCPU_hours": 13, "longest_run": "B3LYP DFPT Γ-point phonons with their ground state (5 atoms, 64 k-points): 17 min on 32 vCPUs (AMD EPYC)", "notes_on_the_results": {"notes": ["The field's k-mesh was a little too coarse. So the response is corrected by two thirds of the change that r²SCAN shows from that mesh to a converged one, since HSE06's electronic permittivity changed by about that share in our tests."]}}, {"method": "r²SCAN+rVV10 with independent particles and HSE06's gap", "program": "dft", "structure_from": "r²SCAN+rVV10", "calculation": "an absorption spectrum", "qualified_as": {"electronic permittivity": "a mean over directions", "refractive index": "at long wavelengths; a mean over directions", "birefringence": "at long wavelengths; in size"}, "values": {"electronic permittivity": 22.2, "refractive index": 4.72, "birefringence": 0.37}, "vCPU_hours": 1.3, "longest_run": "r²SCAN+rVV10 single point with independent-particle optics (5 atoms, 338 k-points, 27 empty bands): 18 min on 4 vCPUs (AMD EPYC)"}], "GW and the Bethe–Salpeter equation": [{"method": "r²SCAN+rVV10 with independent particles and G₀W₀'s gap", "program": "dft", "structure_from": "r²SCAN+rVV10", "calculation": "an absorption spectrum", "qualified_as": {"electronic permittivity": "a mean over directions", "refractive index": "at long wavelengths; a mean over directions", "birefringence": "at long wavelengths; in size"}, "notes": ["A shift to G₀W₀'s gap, with no excitons to draw the absorption back down, tends to make the index and its dispersion too low, most where the gap is wide."], "values": {"electronic permittivity": 22.2, "refractive index": 4.71, "birefringence": 0.368}, "vCPU_hours": 1.4, "longest_run": "r²SCAN+rVV10 single point with independent-particle optics (5 atoms, 338 k-points, 27 empty bands): 17 min on 4 vCPUs (AMD EPYC)"}]}, "without_a_value": [{"methods": ["a repeat of the dielectric response, on r²SCAN+rVV10", "an absorption spectrum with spin–orbit coupling"], "why": "It ran, and gave no value of this that we count."}, {"methods": ["the dielectric response, on HSE06"], "why": "Our set-up doesn't run it: It has no ground state to start from. The structure did not settle into a minimum in HSE06."}, {"methods": ["the dielectric response, on HSE06+D3", "the dielectric response, on HSEsol", "the dielectric response, on r²SCANh", "the electrons' response (functional: hse06)"], "why": "It ran, and gave no value of this that we count. Its report says: This tool's values are printed only as calculated, and are too unsure to count as results. The response to a field didn't converge with the k-points of our usual mesh, and no finer one was run."}, {"methods": ["the dielectric response, on r²SCAN0"], "why": "It ran, and gave no value of this that we count. Its report says: This tool's values are printed only as calculated, and are too unsure to count as results. The response to a field didn't converge with the k-points of our usual mesh, and a run on a finer one gave no result. "}], "notes_on_the_results": {"notes_on_several_methods": [{"methods": ["LDA", "PBEsol, on the structure from PBEsol", "revPBE", "RPBE", "PBE+D3", "revPBE+D3", "r²SCAN, on the structure from r²SCAN", "r²SCAN+D3"], "note": "The k-mesh may be coarse for the vibrations. It wasn't refined further, since a small error in their forces would change the static permittivity by under 4%."}, {"methods": ["BLYP", "revPBE", "RPBE", "B3LYP", "PBE0"], "note": "Its relaxation moved far from the starting structure, so its bonding may differ from the real crystal's."}, {"methods": ["BLYP", "revPBE", "RPBE", "B3LYP"], "note": "Its layers, chains or molecules are all but unbound in this functional, so its volume probably depends on where the relaxation stopped."}]}}